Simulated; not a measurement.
{"formula": "Sr2Pd5Sb3", "space_group": "Ibam", "property": "Mössbauer parameters", "of": {"nucleus": "121Sb"}, "method": {"name": "r²SCAN", "program": "dft", "known_error": "In our tests its isomer shifts missed 16 measured ones by 0.5 mm/s on average, and its quadrupole couplings missed 83 measured ones of various elements, three of them Sb's, by 10% in the median."}, "notes": ["The parameters are for atoms at rest. Velocities are for the γ ray of 37.13 keV. The coupling is eQVzz, for the ground level's tabulated quadrupole moment Q of −543 mb (Stone, IAEA, INDC(NDS)-0833, 2021). A site's number counts its element's sites in the structure's order.", "The isomer shift is against InSb, from the density at the nucleus by a straight line that is fitted to the measured shifts of 16 sites. In our tests that line put InSb itself at +0.47 mm/s, and not at zero. How well it ranks similar crystals hasn't been tested.", "Spin–orbit coupling is left out, which can move the gradients at and beside Sb. In our tests it moved some heavy elements' by next to nothing, and Bi's in Bi₂Se₃ by over half."], "structure": {"cell": {"a": 10.931, "b": 12.308, "c": 6.682}, "sites": [["Sr", "8j", 0.2336, 0.1284, 0], ["Pd", "4a", 0, 0, 0.25], ["Pd", "8g", 0, 0.2605, 0.25], ["Pd", "8j", 0.1452, 0.3904, 0], ["Sb", "4b", 0.5, 0, 0.25], ["Sb", "8j", 0.1183, 0.8661, 0]], "relaxed_in": "r²SCAN", "starting_structure": "a calculated one from the Alexandria database"}, "values": {"sites": {"Sb1": {"isomer_shift_mm_per_s": 0.58, "quadrupole_coupling_mm_per_s": -6.1, "Vzz_1e21_V_per_m2": 13.9, "asymmetry": 0.74, "Vzz_axis": "along c"}, "Sb2": {"isomer_shift_mm_per_s": 1.56, "quadrupole_coupling_mm_per_s": 1.54, "Vzz_1e21_V_per_m2": -3.51, "asymmetry": 0.28, "Vzz_axis": "at 65° to its shortest bond (to Pd)"}}, "mean_isomer_shift_mm_per_s": 1.23}, "ground_state": {"method": "r²SCAN", "program": "dft", "energy_above_hull_meV_per_atom": 42, "magnetic_order": "none"}, "notes_on_the_results": {"notes": ["By Löwdin's projections, Sb1's valence shell holds 1.57 s and 3.41 p electrons, of which the p orbital along the axis of Vzz holds 1.00 electrons, and the two across it 1.21 each on average; Sb2's valence shell holds 1.48 s and 3.55 p electrons, of which the p orbital along the axis of Vzz holds 1.21 electrons, and the two across it 1.17 each on average. These counts move charge from anions to cations, so they compare only between sites with like neighbours, and to about 0.03 electron. In our tests such counts followed large changes of a gradient, but not always those of about 10%. In a few test crystals an s electron was worth about −19 mm/s of shift, and a p electron +1."]}, "run_times": {"this_property": ["r²SCAN single point with electric field gradients, 2 runs (20 atoms): 24 s (256 k-points) and 41 s (500 k-points) on 16 vCPUs (AMD EPYC).", "r²SCAN single point (20 atoms, 256 k-points): 47 s on 16 vCPUs (AMD EPYC).", "Together these used 30 vCPU-minutes."]}}